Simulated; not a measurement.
{"formula": "Zn7Ga6", "space_group": "R-3m", "property": "orbital make-up of the electronic states", "method": {"name": "r²SCAN, with Löwdin's projections of the states", "program": "our DFT code", "known_error": "In our tests on 61 crystals, our DFT code and VASP agreed within 0.05 eV on a centre and 1 point on a share nine times in ten, but another choice of orbitals often changes a share by 10 to 60% of itself, and typically moves a centre by 0.1 eV, or by 0.3 for an early metal's d and 0.7 for a metal's p."}, "notes": ["Our DFT code projects the states on free atoms' orbitals, made orthogonal by Löwdin's method, and our own script averages over energy, so counts and shares are approximate.", "A shell's centre is the mean energy of the middle 80% of its filled states, over all its element's atoms, and its marks are the means around their 10% and 90% points. Its count includes its share of the bonds, so a formally empty shell has one too.", "In our tests against measurement (in arXiv:1505.05245 and arXiv:2007.11150), r²SCAN put the d states of Zn and Cd 1.6 to 3.2 eV too high.", "Energies are from the Fermi level, and states are counted down to −17 eV. A shell may have gaps between its marks, so its centre is a mean and needn't be a level. Weight in a distant band can pull a mark far out, and the centre too.", "Densities of states are of both spins, and are converged to about 5%, except beside narrow peaks and in dips. Those at the Fermi level are averaged over about 0.1 eV, so beside a steep edge they take in its tail.", "The rest of the states lies in shells that aren't named, such as most elements' outer s, or in no orbital, as between the atoms. Most metals' empty p shells aren't projected on, so their neighbours' counts and shares take in part of that weight."], "structure": {"cell": {"a": 5.079, "c": 28.526}, "sites": [["Zn", "3a", 0, 0, 0], ["Zn", "18h", 0.1667, 0.8333, 0.7482], ["Ga", "6c", 0, 0, 0.1657], ["Ga", "6c", 0, 0, 0.3363], ["Ga", "6c", 0, 0, 0.4541]], "relaxed_in": "r²SCAN", "starting_structure": "a calculated one from the Alexandria database"}, "values": {"filled_shells": {"Zn 3d": {"electrons_per_atom": 10.0, "centre_eV": -7.97, "lower_mark_eV": -8.6, "upper_mark_eV": -7.4}, "Ga 4s": {"electrons_per_atom": 1.5, "centre_eV": -5.61, "lower_mark_eV": -9.8, "upper_mark_eV": -1.3}, "Ga 4p": {"electrons_per_atom": 2.4, "centre_eV": -4.07, "lower_mark_eV": -8.9, "upper_mark_eV": -0.7}}, "states_at_the_fermi_level_per_eV_per_atom": 0.31, "mean_states_per_eV_per_atom_in_ranges_from_the_fermi_level": {"−1.5 to 0 eV": 0.31, "−0.3 to 0 eV": 0.31, "0 to 0.3 eV": 0.33, "0 to 1.5 eV": 0.31}, "shares_at_the_fermi_level_percent": {"Ga 4p": 50, "Ga 4s": 18, "Zn 3d": 2, "the rest": 30}, "states_at_the_fermi_level_per_eV_per_atom_of_its_element": {"Zn 3d": 0.011, "Ga 4s": 0.12, "Ga 4p": 0.33}}, "ground_state": {"method": "r²SCAN", "program": "our DFT code", "energy_above_hull_meV_per_atom": 115, "magnetic_order": "none"}, "notes_on_the_results": {"notes": ["Within 1.5 eV of the Fermi level the density of states, per eV and atom and averaged over about 0.1 eV, is highest (0.36) at −0.95 eV. Within 1.5 eV of the Fermi level it is lowest (0.29) at +0.45 eV."]}, "run_times": {"this_property": ["Our DFT code, r²SCAN single point with density of states (13 atoms, 8×8×8 k-mesh, 15×15×15 k-mesh for the density of states): 38 s on 16 vCPUs (AMD EPYC)."]}}